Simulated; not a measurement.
{"formula": "C4H6O4Zn", "space_group": "P2_1/c", "property": "relaxed structure and formation energy", "method": {"name": "r²SCAN+rVV10", "program": "dft", "known_error": "On molecular and organic crystals with hydrogen in our tests, none with a Hubbard U, it put 14 formation energies 0.1 eV per atom below their measured enthalpies, and made volumes 5% too small, on average. Its competing phases and elements may have used any of our builds. Put on one zero, their energies agreed within 0.13 meV per atom in nine of ten, but about one magnetic run in fifty ended in another state."}, "notes": ["The hull is built from a list of measured and predicted phases of these elements, in the same method. Most of those were relaxed by a learned potential and then loosely by DFT, which in a few left the potential's cell as it was.", "The formation energy leaves out zero-point energy, which matters with so much hydrogen.", "An organic compound can lie far above the hull and still keep, since its bonds change only over high barriers.", "The groups are judged by their atoms' distances, and leave out bonds to metals.", "A label such as H1 counts that element's sites, in the structure's order.", "The formation energy is relative to hcp Zn, H₂ molecules, graphite and O₂ molecules.", "Our list of phases has no other structure of this formula, so none was compared.", "The gap in r²SCAN+rVV10 is typically 20 to 30% too narrow, by our tests."], "values": {"formation_energy_eV_per_atom": -0.758, "energy_above_hull_meV_per_atom": 104, "cohesive_energy_eV_per_atom": 4.62, "band_gap_eV": 5.47, "gap_is_direct": false, "least_direct_gap_eV": 5.52, "density_g_per_cm3": 2.05, "volume_Å3_per_atom": 9.93, "magnetic_order": "none", "covalent_groups_of_non_metals_per_formula_unit": {"C2H3O2": 2}, "dimensions_of_bonding": 2, "is_polar": false, "nearest_neighbours_Å": {"H–C": 1.09, "C–O": 1.27, "Zn–O": 1.94}, "neighbours": {"Zn": "5 O (4 at 1.94 to 1.97 and 1 at 2.66 Å) [ZnO₄ tetrahedron, angles 100 to 119°; 1 more O at 2.89 Å]", "H1, H2, H3, H4, H5 and H6": "1 C at 1.09 to 1.10 Å", "C1 and C4": "3 H at 1.09 to 1.10 Å and 1 C at 1.49 to 1.50 Å", "C2 and C3": "2 O at 1.27 Å (120 to 121° apart) and 1 C at 1.49 to 1.50 Å", "O1, O2 and O4": "1 C at 1.27 Å and 1 Zn at 1.94 to 1.97 Å (C–O–Zn 108 to 131°)", "O3": "1 C at 1.27 Å and 2 Zn at 1.96 and 2.66 Å"}, "shortest_distances_of_other_pairs_Å": {"Zn–C": 2.65}, "lowest_mixture_of_other_formulas": [{"formula": "H2O", "space_group": "R-3", "share_of_atoms": 0.6, "formation_energy_eV_per_atom": -1.067, "structure_is_from": "the Materials Project"}, {"formula": "C", "share_of_atoms": 0.267}, {"formula": "ZnO", "space_group": "P6_3mc", "share_of_atoms": 0.133, "formation_energy_eV_per_atom": -1.665, "structure_is_from": "the Materials Project"}], "energy_above_that_mixture_meV_per_atom": 104}, "measured": ["Measured at an unlisted temperature: a = 15.096 Å, b = 4.797 Å, c = 9.236 Å and β = 98.10° (He, Acta Crystallographica E, 2006; COD 2211299). The relaxed volume is 10.1% smaller. In the measured cell, the relaxed fractional coordinates put the farthest atom 0.59 Å from its measured place.", "Measured: volume 11.04 Å³/atom (293 K, diffraction)."], "structure": {"cell": {"a": 14.358, "b": 4.753, "c": 8.945, "beta": 102.69}, "sites": [["Zn", "4e", 0.2499, 0.1752, 0.319], ["H", "4e", 0.0141, 0.6638, 0.8467], ["H", "4e", 0.0608, 0.6618, 0.5207], ["H", "4e", 0.1068, 0.5016, 0.9837], ["H", "4e", 0.3797, 0.8066, 0.6548], ["H", "4e", 0.4271, -0.0541, 0.2943], ["H", "4e", 0.4842, 0.6191, 0.6378], ["C", "4e", 0.0794, 0.7015, 0.9338], ["C", "4e", 0.1501, 0.6509, 0.3606], ["C", "4e", 0.3525, 0.106, 0.0758], ["C", "4e", 0.4164, 0.6034, 0.6727], ["O", "4e", 0.1358, 0.1079, 0.829], ["O", "4e", 0.2218, 0.7232, 0.8317], ["O", "4e", 0.2799, 0.2055, 0.1167], ["O", "4e", 0.3688, 0.1743, 0.9472]], "relaxed_in": "r²SCAN+rVV10", "before_relaxation": {"source": "a measured one from the Crystallography Open Database", "space_group": "P2_1/c", "cell": {"a": 15.096, "b": 4.797, "c": 9.236, "beta": 98.1}, "sites": [["Zn", "4e", 0.2484, 0.2018, 0.3041], ["H", "4e", 0.0312, 0.6221, 0.835], ["H", "4e", 0.0529, 0.6954, 0.4763], ["H", "4e", 0.1013, 0.5177, 0.9651], ["H", "4e", 0.3869, 0.7415, 0.657], ["H", "4e", 0.4243, 0.0235, 0.2444], ["H", "4e", 0.4654, 0.5712, 0.6056], ["C", "4e", 0.0774, 0.6787, 0.9115], ["C", "4e", 0.1506, 0.6779, 0.3459], ["C", "4e", 0.3454, 0.1185, 0.0554], ["C", "4e", 0.4114, 0.5583, 0.6489], ["O", "4e", 0.1423, 0.0805, 0.8247], ["O", "4e", 0.219, 0.6927, 0.8168], ["O", "4e", 0.2787, 0.2207, 0.1048], ["O", "4e", 0.357, 0.1629, 0.9245]]}}, "notes_on_the_results": {"notes": ["DFT reaches this structure both by itself and after a learned potential has taken the relaxation's first steps. No distortion of lower symmetry was looked for, except any that an order of spins or orbitals brings, so the crystal may be unstable against one.", "Its volume ends 10% smaller than in the measured structure from which it began. The calculation leaves out thermal and zero-point expansion.", "Through its 5 O, Zn shares corners with 2 Zn (Zn–O–Zn 157°). That count leaves out C.", "The strongest bonds, judged by their lengths, form layers, and the shortest contact between those is H–H at 2.29 Å. Between atoms other than H it is C–C at 3.39 Å.", "No moments survive from a start with parallel spins.", "The band gap is indirect, from Γ to a point near k = (0.59, 0, −0.3). The least direct gap lies at a point near k = (0.43, 0, 0.11). Here k is in the reciprocal axes of the conventional cell."]}, "run_times": {"relaxation_and_ground_state": ["The learned potential PET-MAD, first guess at the structure, which DFT may not use (60 atoms): 26 s on 4 vCPUs (AMD EPYC).", "r²SCAN+rVV10 single point, 2 runs (60 atoms, 16 k-points, spin-polarised): 16 to 22 s each on 16 vCPUs (AMD EPYC).", "r²SCAN+rVV10 relaxation, 5 runs (60 atoms): from 13 s (18 k-points, 2 steps) to 52 s (16 k-points, 15 steps) on 16 vCPUs (AMD EPYC), summing to 2.2 min.", "r²SCAN+rVV10 single point with band energies, 3 runs (60 atoms, 18 k-points): from 12 s (bands at 10 k-points) to 20 s (bands at 55 k-points) on 16 vCPUs (AMD EPYC), summing to 51 s.", "Together these used 61 vCPU-minutes."]}}